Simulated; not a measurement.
{"formula": "Y2MoO6", "space_group": "I4_1/acd", "property": "large polarons", "method": {"name": "r²SCAN, by Fröhlich's model and Feynman's solution of it, from the band masses, the Born charges and the vibrations at Γ", "program": "dft", "known_error": "In our tests on six simple semiconductors and halides, the electrons' coupling lay within 20% of the value that follows from measurements in five (listed by Devreese, arXiv:cond-mat/0004497) and was half of it in CuCl (whose measured phonon we took from memory), and holes, edges of d or f bands and compounds of Pb, Bi or Po weren't tested."}, "notes": ["Masses are in electron masses, at the polar phonons' energy from each band edge, and α is the Fröhlich coupling. The model leaves out short-range forces, which can trap a carrier whatever its α.", "Here k is in the reciprocal vectors of the cell that is given.", "The remaining notes are on the crystal's structure and ground state.", "The gap in r²SCAN is typically 20 to 30% too narrow, by our tests."], "caution": "The crystal's structure or ground state is in some doubt; see the notes after the results.", "values": {"electron_frohlich_coupling": 6.25, "electron_polaron_binding_meV": null, "electron_polaron_mass_m_e": null, "hole_frohlich_coupling": null, "hole_polaron_binding_meV": null, "hole_polaron_mass_m_e": null, "mean_longitudinal_polar_phonon_meV": 57}, "structure": {"origin_choice": 2, "cell": {"a": 5.474, "c": 30.93}, "sites": [["Y", "16d", 0, 0.25, 0.0366], ["Mo", "8a", 0, 0.25, 0.375], ["O", "16e", 0.2424, 0, 0.25], ["O", "32g", 0.1738, 0.0716, 0.8377]], "relaxed_in": "r²SCAN", "starting_structure": "a guess, made by putting other elements into another crystal's structure, and relaxing or resizing it with learned potentials"}, "ground_state": {"method": "r²SCAN", "program": "dft", "energy_above_hull_meV_per_atom": 18, "magnetic_order": "none"}, "notes_on_the_results": {"notes": ["ε∞ is 4.28 and ε₀ is 15.9, and 1/ε∞ − 1/ε₀, as a mean over directions, is 0.170. The longitudinal polar modes that screen most lie between 15 and 110 meV. One mean stands for them only roughly.", "Electrons, at Γ: the conductivity mass is 4.1, and α uses ⟨√m⟩² = 5.2, over 2 bands. Summed over the polar modes, α is 6.25, and with a mean phonon of 57 meV the length √(ħ/2mω) is 3.6 Å. The polaron is bound by 402 meV, and its mass is 230. With the band's anisotropy, the coupling is taken to add to the polaron's mass as α = 8.82 would in a round band. The bands' mixing, which is left out, would make the polaron heavier. By direction and band, the masses run from about 2.4 to 61 or more, so one mass stands for them only roughly. The polaron's binding and mass count as no value, since so strongly coupled a carrier may well trap itself and hop, which a large polaron's model doesn't describe. Another valley at a point near k = (0.35, 0, 1), 0.11 eV further from the gap, is left out.", "Holes, at the zone-boundary point k = (0.5, 0, 0.5): their bands are flat in some direction, so they have no mass, and the model doesn't apply.", "The remaining notes are on the crystal's structure and ground state.", "The crystal lies 18 meV per atom above another structure of this formula, a measured one (COD 1533443) in space group C2/c."]}, "run_times": {"this_property": ["r²SCAN DFPT Γ-point phonons, permittivity and Born charges with their ground state (36 atoms, 49 k-points, further k-points of its own for the field's response): 2.5 min on 16 vCPUs (Intel Xeon).", "r²SCAN single point with band energies, 5 runs (36 atoms, 25 k-points): from 8 s (bands at 11 k-points) to 33 s (bands at 105 k-points) on 16 vCPUs (Intel Xeon), summing to 90 s.", "Together these used 63 vCPU-minutes."]}}